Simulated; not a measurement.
{"formula": "CsRe(PO4)2", "space_group": "P-3", "property": "band gap", "method": {"name": "HSE06, without phonons or spin–orbit coupling", "program": "dft", "known_error": "In our one test on a magnet of a 4d or 5d metal HSE06's gap was about 2 eV wider than the measured one, and in 44 magnetic insulators of 3d metals it missed by 0.7 eV on average."}, "notes": ["Whether the gap is direct is judged in the zone of the magnetic cell, which is twice as large as the crystal's primitive cell and folds its bands.", "Spin–orbit coupling, which is left out, may change this gap.", "The remaining notes are on the crystal's structure and ground state.", "The magnetic orders were compared without spin–orbit coupling, which is strong on Re, and can change which is lowest.", "r²SCAN can choose the wrong magnetic order, or give one to a crystal that really has none."], "caution": "Some of these results are doubtful; see the notes after them.", "structure": {"cell": {"a": 4.88, "c": 9.211}, "sites": [["Cs", "1a", 0, 0, 0], ["Re", "1b", 0, 0, 0.5], ["P", "2d", "1/3", "2/3", 0.3122], ["O", "2d", "1/3", "2/3", 0.1514], ["O", "6g", 0.0632, 0.3492, 0.3754]], "relaxed_in": "r²SCAN", "starting_structure": "a calculated one, made by putting other elements into a structure from the Materials Project or the Crystallography Open Database and relaxing it with the learned potential PET-OMat"}, "values": {"band_gap_eV": 1.59, "gap_type": "indirect", "least_direct_gap_eV": 1.73, "band_gap_with_spin_orbit_eV": null}, "ground_state": {"method": "r²SCAN", "program": "dft", "energy_above_hull_meV_per_atom": 20, "band_gap_eV": 0.43, "band_gap_with_spin_orbit_eV": 0.39, "magnetic_order": "antiferromagnetic", "kind_of_order_is_decided_in_this_method": false}, "notes_on_the_results": {"notes": ["HSE06 can hold up moments and open a false gap in a compound of a 4d or 5d metal that is really a metal, as many ruthenates and molybdates are.", "HSE06 with spin–orbit coupling isn't set up here for magnets. The change that the coupling makes in r²SCAN would leave a gap of 1.54 eV, but what it does to this partly filled shell there needn't hold in HSE06.", "The remaining notes are on the crystal's structure and ground state.", "The magnetic order is undecided, since the lowest states are too close to rank with confidence.", "The gap depends on the order: in r²SCAN and on the same k-points, another state, with a net moment of 2.0 μB per formula unit, has no gap."]}, "run_times": {"this_property": ["HSE06 single point with band energies (24 atoms, 24 k-points, bands at 6 k-points, spin-polarised): 2.1 min on 16 vCPUs (Intel Xeon)."]}}